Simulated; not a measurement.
{"formula": "CuF2", "space_group": "Pbca", "property": "Bader charges", "method": {"name": "r²SCAN+U (U = 3 eV on Cu), with Bader's analysis of the density", "program": "our DFT code", "known_error": "In our tests on over 100 crystals, our DFT code's and VASP's mean charges of an element differed by 0.01 e in the median, and by about 0.3 e at most, in perchlorates, where our DFT code's match a calculation with all the electrons."}, "notes": ["A Bader charge is not an oxidation state: in a salt it's usually smaller, and in an alloy it also counts how the atoms share the space.", "Our own script averages the atoms' charges, and gives any maximum of the density on a bond between two like atoms of a non-metal or metalloid to those atoms.", "The remaining notes are on the crystal's structure and ground state.", "In our tests on five chlorides and bromides, the gap in r²SCAN with a U was up to 1.5 eV too narrow. We have tested no fluoride, whose gap may be several eV too narrow.", "r²SCAN+U can choose the wrong magnetic order, or give one to a crystal that really has none."], "values": {"mean_charges_e": {"Cu": 1.45, "F": -0.72}, "mean_basin_volumes_Å3": {"Cu": 9.3, "F": 11.6}}, "structure": {"cell": {"a": 4.697, "b": 5.061, "c": 5.469}, "sites": [["Cu", "4a", 0, 0, 0], ["F", "8c", 0.1734, 0.185, 0.3773]], "relaxed_in": "r²SCAN+U (U = 3 eV on Cu)", "starting_structure": "a calculated one from the Alexandria database"}, "ground_state": {"method": "r²SCAN+U", "program": "our DFT code", "energy_above_hull_meV_per_atom": 15, "magnetic_order": "antiferromagnetic"}, "notes_on_the_results": {"notes": ["The remaining notes are on the crystal's structure and ground state.", "The crystal lies 15 meV per atom above another structure of this formula, a measured one (COD 1533167) in space group P2_1/c."]}, "run_times": {"this_property": ["Our DFT code, r²SCAN+U single point with Bader charges (12 atoms, 300 k-points, spin-polarised): 26 s on 16 vCPUs (AMD EPYC)."]}}